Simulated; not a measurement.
{"formula": "Y3ScNi8", "space_group": "R3m", "property": "electric field gradients and quadrupole couplings", "method": {"name": "r²SCAN", "program": "our DFT code", "known_error": "In our tests on 74 crystals, 83 quadrupole couplings of various elements lay typically 10% from the measured ones, and within 25% four times in five, though small ones can be far off."}, "notes": ["The gradients are for atoms at rest. Vzz is the tensor's principal value of largest size. A coupling is the size of eQVzz/h, for the isotope's tabulated quadrupole moment Q (Stone, IAEA, INDC(NDS)-0833, 2021). A site's number counts its element's sites in the structure's order.", "The gradient at Ni1, Ni2, Ni3 and Ni4 is less sure than the known error says. In our repeats of gradients over 0.3 × 10²¹ V/m² that passed our other checks, our DFT code's and VASP's sizes differed by over a quarter at 17 of 48 sites of Ni and 12 of 44 of Ir, against 4% of all others."], "values": {"sites": {"Y1": {"Vzz_1e21_V_per_m2": 0.96, "asymmetry": 0.0}, "Y2": {"Vzz_1e21_V_per_m2": 0.08, "asymmetry": 0.0}, "Y3": {"Vzz_1e21_V_per_m2": -0.5, "asymmetry": 0.0}, "Sc": {"Vzz_1e21_V_per_m2": -0.21, "asymmetry": 0.0, "Vzz_axis": "along c (towards a neighbouring Y)", "isotope": "45Sc", "quadrupole_coupling_size_MHz": 1.13, "highest_NQR_line_MHz": 0.243}, "Ni1": {"Vzz_1e21_V_per_m2": -3.26, "asymmetry": 0.0, "isotope": "61Ni", "quadrupole_coupling_size_MHz": 12.8, "highest_NQR_line_MHz": 6.39}, "Ni2": {"Vzz_1e21_V_per_m2": -3.94, "asymmetry": 0.0, "isotope": "61Ni", "quadrupole_coupling_size_MHz": 15.5, "highest_NQR_line_MHz": 7.73}, "Ni3": {"Vzz_1e21_V_per_m2": -3.6, "asymmetry": 0.14, "isotope": "61Ni", "quadrupole_coupling_size_MHz": 14.1, "highest_NQR_line_MHz": 7.08}, "Ni4": {"Vzz_1e21_V_per_m2": -3.66, "asymmetry": 0.12, "isotope": "61Ni", "quadrupole_coupling_size_MHz": 14.4, "highest_NQR_line_MHz": 7.19}}}, "structure": {"cell": {"a": 4.989, "c": 24.459}, "sites": [["Y", "3a", 0, 0, 0], ["Y", "3a", 0, 0, 0.1262], ["Y", "3a", 0, 0, 0.5048], ["Sc", "3a", 0, 0, 0.6285], ["Ni", "3a", 0, 0, 0.3142], ["Ni", "3a", 0, 0, 0.8145], ["Ni", "9b", 0.1668, 0.8332, 0.8993], ["Ni", "9b", 0.1677, 0.8323, 0.3965]], "relaxed_in": "r²SCAN", "starting_structure": "a calculated one from the Alexandria database"}, "ground_state": {"method": "r²SCAN", "program": "our DFT code", "energy_above_hull_meV_per_atom": 9, "magnetic_order": "none"}, "notes_on_the_results": {"notes": ["At Y1, Y2, Y3, Ni1, Ni2, Ni3 and Ni4, a coarser mesh of k-points may change the gradient by up to a quarter, or by 0.04 × 10²¹ V/m² where it is small."]}, "run_times": {"this_property": ["Our DFT code, r²SCAN single point with electric field gradients (12 atoms, 1,323 k-points): 33 s on 16 vCPUs (AMD EPYC).", "Our DFT code, r²SCAN single point with electric field gradients (12 atoms, 500 k-points): 53 s on 4 vCPUs (AMD EPYC).", "Together these used 12 vCPU-minutes."]}}